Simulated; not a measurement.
{"material": "Pb(111) on ZrSiO₄(100) (zircon structure)", "family": "metal films on oxides and halides", "design": {"metal": "Pb(111)", "substrate": "ZrSiO4(100)"}, "interface": "Pb(111) on ZrSiO₄(100) (zircon structure)", "metal_structure": "fcc", "model": "A clean film on a clean face, at 0 K. It is strained to a common cell with at least six of its atoms to a layer, and never to a smaller one or a multiple of that, even where the two lattices match, so it usually meets the face at many different sites. The work of adhesion is the work to part them, or twice the metal's surface energy if that is less. The contact angle follows from it by the Young–Dupré equation.", "method": "r²SCAN+rVV10 with PAW at 450 eV, in the DFT code. The learned potential PET-MAD searched for the face's reconstruction and the film's placing, and DFT relaxed the lowest that it found, with the ceramic's lower half held and the film's outer layers rigid. There is no dipole correction. Each material's crystal and surface energy, and an insulator's band edges, were calculated once beforehand, and aren't among this design's timed runs.", "check_against_measurements": {"summary": "The work of adhesion was compared with published wetting, mostly read at second hand (Harding 1970, Ogino 1973, Li 1992, Gladkikh 2015, and others). Nearly all is of liquid drops, whose works were divided by 0.78, the median ratio of the liquids' measured tensions to the calculated surface energies. On 46 pairs, changes were 0.73 J/m² off, against 0.84 for predicting none, but changes of substrate alone were no better than predicting none, and Fe, Co and Ni on silica came out about 1 J/m² too low. So the least change is supported only for a change of metal. A single contact angle, fitted to all pairs, does better, at 0.60. Pairs that reacted in the laboratory were left out, though some are allowed here, such as Ti on MgO. The angle was not scored, and the height and the barrier are unchecked. Three pairs that were found later, on Y₂O₃ and BaTiO₃, were missed by 0.4 to 0.6 J/m², and leave those figures nearly as they are. Only 16 of the listed crystals were compared, so the rest are unchecked, as are films of Sb, Bi and compounds.", "properties": {"work of adhesion": {"bar": "missed, with an error in a change of 0.73 J/m² where at most 0.45 was allowed, and 73% of signs right where 80% were needed", "least_change_taken_as_resolved": "0.8 J/m²"}}, "failed": {"a work of adhesion's change between two substrates": "an error in a change of 0.68 J/m², against a bar of 0.45 and 0.60 for predicting no change"}}, "warnings": ["To fit the cell, the film is strained by over 7% in one direction, far more than a thick film would hold. The work to part is that strained film's, while the metal's surface energy, which sets the contact angle and caps the work of adhesion, is the unstrained one."], "work_of_adhesion_J_per_m2": 0.45, "work_to_part_J_per_m2": 0.45, "work_to_part_before_sides_relax_J_per_m2": 0.5, "work_to_part_by_PET_MAD_J_per_m2": 0.27, "given_back_as_sides_relax_J_per_m2": {"film": 0.01, "ceramic": 0.04}, "contact_angle_degrees": 92, "metal_surface_energy_J_per_m2": 0.47, "ceramic_surface_energy_mean_of_both_faces_J_per_m2": 1.28, "first_layer_above_highest_ceramic_atom_angstrom": 2.48, "first_layer_to_nearest_ceramic_atom": {"Pb–O": {"least_angstrom": 2.76, "mean_angstrom": 3.19, "film_atoms": 11, "film_atoms_near_the_least": 6, "near_means_within_angstrom": 0.35}, "Pb–Zr": {"least_angstrom": 3.65, "mean_angstrom": 4.1, "film_atoms": 11, "film_atoms_near_the_least": 4, "near_means_within_angstrom": 0.35}, "Pb–Si": {"least_angstrom": 3.81, "mean_angstrom": 4.09, "film_atoms": 11, "film_atoms_near_the_least": 8, "near_means_within_angstrom": 0.35}}, "in_the_top_angstrom_of_a_cell_of_the_bare_face": "2 O", "area_angstrom2": 118.6, "film_principal_strains": [0.0909, -0.0701], "angle_as_laid_between_film_shortest_in_plane_bond_and_face_shortest_repeat_degrees": 28.9, "k_mesh": [4, 2, 1], "electron_barrier_with_HSE06_edges_eV": 1.7, "ceramic_HSE06_gap_on_its_mesh_eV": 6.51, "barrier_range_over_the_middle_atoms_eV": 0.37, "barrier_definition": "The bulk's HSE06 conduction edge, lined up on the electrostatic potential at the slab's middle atoms, less the slab's r²SCAN+rVV10 Fermi level. The range is the span of those atoms' line-ups. That span is between single sites of a thin, relaxed slab, and isn't the mean's error. In 173 test designs the innermost atoms alone moved the mean by at most about 0.25 eV.", "bulk_HSE06_and_r2SCAN_edges_seconds_on_16_CPUs": 24, "structure_relaxed_by_PET_MAD": {"cell_angstrom": [[5.982, 0.0, 0.0], [0.0, 19.822, 0.0], [0.0, 0.0, 31.254]], "elements": ["O", "O", "O", "O", "O", "O", "Zr", "Zr", "Zr", "Si", "Si", "Si", "O", "O", "O", "O", "O", "O", "Zr", "Zr", "Zr", "Si", "Si", "Si", "O", "O", "O", "O", "O", "O", "O", "O", "O", "O", "O", "O", "O", "O", "O", "O", "O", "O", "Zr", "Zr", "Zr", "Si", "Si", "Si", "O", "O", "O", "O", "O", "O", "Zr", "Zr", "Zr", "Si", "Si", "Si", "O", "O", "O", "O", "O", "O", "O", "O", "O", "O", "O", "O", "O", "O", "O", "O", "O", "O", "Zr", "Zr", "Zr", "Si", "Si", "Si", "O", "O", "O", "O", "O", "O", "Zr", "Zr", "Zr", "Si", "Si", "Si", "O", "O", "O", "O", "O", "O", "O", "O", "O", "O", "O", "O", "Pb", "Pb", "Pb", "Pb", "Pb", "Pb", "Pb", "Pb", "Pb", "Pb", "Pb", "Pb", "Pb", "Pb", "Pb", "Pb", "Pb", "Pb", "Pb", "Pb", "Pb", "Pb", "Pb", "Pb", "Pb", "Pb", "Pb", "Pb", "Pb", "Pb", "Pb", "Pb", "Pb", "Pb", "Pb", "Pb", "Pb", "Pb", "Pb", "Pb", "Pb", "Pb", "Pb", "Pb"], "positions_angstrom": [[2.499, 1.65, 5.501], [2.499, 8.258, 5.501], [2.499, 14.865, 5.501], [3.483, 4.954, 5.5], [3.483, 11.562, 5.5], [3.483, 18.169, 5.5], [5.163, 4.954, 6.722], [5.163, 11.561, 6.722], [5.163, 18.168, 6.722], [3.704, 1.65, 6.563], [3.704, 8.258, 6.563], [3.704, 14.865, 6.563], [4.842, 2.841, 6.546], [4.842, 9.449, 6.546], [4.842, 16.056, 6.546], [4.843, 0.46, 6.547], [4.843, 7.068, 6.547], [4.843, 13.675, 6.547], [0.819, 1.65, 6.723], [0.819, 8.258, 6.723], [0.819, 14.865, 6.723], [2.278, 4.953, 6.563], [2.278, 11.56, 6.563], [2.278, 18.168, 6.563], [1.141, 6.144, 6.547], [1.141, 12.751, 6.547], [1.141, 19.358, 6.547], [1.14, 3.763, 6.546], [1.14, 10.371, 6.546], [1.14, 16.978, 6.546], [2.723, 1.651, 7.91], [2.723, 8.258, 7.91], [2.723, 14.866, 7.91], [3.261, 4.954, 7.909], [3.261, 11.562, 7.909], [3.261, 18.169, 7.909], [5.646, 4.955, 8.768], [5.646, 11.562, 8.768], [5.646, 18.17, 8.768], [0.336, 1.653, 8.768], [0.336, 8.26, 8.768], [0.336, 14.867, 8.768], [2.243, 1.652, 9.986], [2.243, 8.259, 9.986], [2.243, 14.866, 9.986], [0.748, 4.956, 9.986], [0.748, 11.563, 9.986], [0.748, 18.17, 9.986], [1.818, 6.174, 9.986], [1.818, 12.781, 9.986], [1.818, 19.389, 9.986], [1.818, 3.737, 9.986], [1.818, 10.345, 9.986], [1.818, 16.952, 9.986], [3.739, 4.956, 9.986], [3.739, 11.563, 9.986], [3.739, 18.17, 9.986], [5.235, 1.652, 9.986], [5.235, 8.259, 9.986], [5.235, 14.867, 9.986], [4.164, 2.87, 9.986], [4.164, 9.478, 9.986], [4.164, 16.085, 9.986], [4.164, 0.434, 9.986], [4.164, 7.041, 9.986], [4.164, 13.648, 9.986], [5.661, 4.956, 11.226], [5.663, 11.565, 11.229], [5.66, 18.172, 11.228], [0.321, 1.655, 11.227], [0.323, 8.26, 11.228], [0.32, 14.866, 11.229], [2.703, 1.655, 12.095], [2.712, 8.254, 12.094], [2.699, 14.867, 12.102], [3.279, 4.954, 12.097], [3.284, 11.567, 12.102], [3.272, 18.177, 12.095], [5.195, 4.957, 13.24], [5.196, 11.562, 13.254], [5.176, 18.169, 13.253], [3.699, 1.654, 13.407], [3.717, 8.258, 13.399], [3.705, 14.864, 13.404], [4.833, 2.849, 13.426], [4.843, 9.456, 13.426], [4.829, 16.064, 13.41], [4.829, 0.46, 13.428], [4.846, 7.061, 13.42], [4.837, 13.67, 13.426], [0.787, 1.651, 13.241], [0.808, 8.261, 13.25], [0.789, 14.867, 13.255], [2.282, 4.955, 13.409], [2.282, 11.564, 13.409], [2.267, 18.172, 13.401], [1.154, 6.151, 13.428], [1.151, 12.758, 13.43], [1.138, 19.37, 13.417], [1.145, 3.763, 13.424], [1.155, 10.366, 13.411], [1.14, 16.974, 13.429], [2.521, 1.658, 14.512], [2.555, 8.269, 14.516], [2.546, 14.854, 14.529], [3.459, 4.958, 14.516], [3.443, 11.565, 14.531], [3.43, 18.166, 14.518], [4.734, 22.181, 17.167], [7.886, 20.6, 17.119], [5.312, 18.607, 17.148], [4.055, 25.801, 17.054], [7.225, 24.212, 17.243], [3.44, 29.494, 17.021], [6.665, 27.765, 17.204], [8.913, 33.199, 16.93], [6.232, 31.289, 17.101], [8.449, 36.807, 17.101], [5.775, 34.849, 17.091], [6.705, 22.141, 19.928], [4.013, 20.292, 19.868], [7.246, 18.541, 19.901], [6.107, 25.792, 19.929], [3.442, 23.92, 19.85], [5.553, 29.391, 19.874], [8.832, 27.566, 19.831], [5.054, 32.936, 19.792], [8.276, 31.187, 19.809], [4.558, 36.503, 19.834], [7.767, 34.759, 19.842], [8.908, 21.783, 22.894], [6.189, 19.981, 22.894], [3.47, 18.179, 22.894], [8.365, 25.387, 22.894], [5.645, 23.585, 22.894], [7.821, 28.991, 22.894], [5.102, 27.189, 22.894], [7.277, 32.595, 22.894], [4.558, 30.793, 22.894], [6.733, 36.199, 22.894], [4.014, 34.397, 22.894], [4.92, 21.783, 25.754], [8.183, 19.981, 25.754], [5.464, 18.179, 25.754], [4.376, 25.387, 25.754], [7.64, 23.585, 25.754], [3.832, 28.991, 25.754], [7.096, 27.189, 25.754], [9.271, 32.595, 25.754], [6.552, 30.793, 25.754], [8.727, 36.199, 25.754], [6.008, 34.397, 25.754]]}, "structure_relaxed_by_DFT": {"cell_angstrom": [[5.982, 0.0, 0.0], [0.0, 19.822, 0.0], [0.0, 0.0, 31.254]], "elements": ["O", "O", "O", "O", "O", "O", "Zr", "Zr", "Zr", "Si", "Si", "Si", "O", "O", "O", "O", "O", "O", "Zr", "Zr", "Zr", "Si", "Si", "Si", "O", "O", "O", "O", "O", "O", "O", "O", "O", "O", "O", "O", "O", "O", "O", "O", "O", "O", "Zr", "Zr", "Zr", "Si", "Si", "Si", "O", "O", "O", "O", "O", "O", "Zr", "Zr", "Zr", "Si", "Si", "Si", "O", "O", "O", "O", "O", "O", "O", "O", "O", "O", "O", "O", "O", "O", "O", "O", "O", "O", "Zr", "Zr", "Zr", "Si", "Si", "Si", "O", "O", "O", "O", "O", "O", "Zr", "Zr", "Zr", "Si", "Si", "Si", "O", "O", "O", "O", "O", "O", "O", "O", "O", "O", "O", "O", "Pb", "Pb", "Pb", "Pb", "Pb", "Pb", "Pb", "Pb", "Pb", "Pb", "Pb", "Pb", "Pb", "Pb", "Pb", "Pb", "Pb", "Pb", "Pb", "Pb", "Pb", "Pb", "Pb", "Pb", "Pb", "Pb", "Pb", "Pb", "Pb", "Pb", "Pb", "Pb", "Pb", "Pb", "Pb", "Pb", "Pb", "Pb", "Pb", "Pb", "Pb", "Pb", "Pb", "Pb"], "positions_angstrom": [[2.499, 1.65, 5.501], [2.499, 8.258, 5.501], [2.499, 14.865, 5.501], [3.483, 4.954, 5.5], [3.483, 11.562, 5.5], [3.483, 18.169, 5.5], [5.163, 4.954, 6.722], [5.163, 11.561, 6.722], [5.163, 18.168, 6.722], [3.704, 1.65, 6.563], [3.704, 8.258, 6.563], [3.704, 14.865, 6.563], [4.842, 2.841, 6.546], [4.842, 9.449, 6.546], [4.842, 16.056, 6.546], [4.843, 0.46, 6.547], [4.843, 7.068, 6.547], [4.843, 13.675, 6.547], [0.819, 1.65, 6.723], [0.819, 8.258, 6.723], [0.819, 14.865, 6.723], [2.278, 4.953, 6.563], [2.278, 11.56, 6.563], [2.278, 18.168, 6.563], [1.141, 6.144, 6.547], [1.141, 12.751, 6.547], [1.141, 19.358, 6.547], [1.14, 3.763, 6.546], [1.14, 10.371, 6.546], [1.14, 16.978, 6.546], [2.723, 1.651, 7.91], [2.723, 8.258, 7.91], [2.723, 14.866, 7.91], [3.261, 4.954, 7.909], [3.261, 11.562, 7.909], [3.261, 18.169, 7.909], [5.646, 4.955, 8.768], [5.646, 11.562, 8.768], [5.646, 18.17, 8.768], [0.336, 1.653, 8.768], [0.336, 8.26, 8.768], [0.336, 14.867, 8.768], [2.243, 1.652, 9.986], [2.243, 8.259, 9.986], [2.243, 14.866, 9.986], [0.748, 4.956, 9.986], [0.748, 11.563, 9.986], [0.748, 18.17, 9.986], [1.818, 6.174, 9.986], [1.818, 12.781, 9.986], [1.818, 19.389, 9.986], [1.818, 3.737, 9.986], [1.818, 10.345, 9.986], [1.818, 16.952, 9.986], [3.739, 4.956, 9.986], [3.739, 11.563, 9.986], [3.739, 18.17, 9.986], [5.235, 1.652, 9.986], [5.235, 8.259, 9.986], [5.235, 14.867, 9.986], [4.164, 2.87, 9.986], [4.164, 9.478, 9.986], [4.164, 16.085, 9.986], [4.164, 0.434, 9.986], [4.164, 7.041, 9.986], [4.164, 13.648, 9.986], [5.648, 4.956, 11.202], [5.65, 11.563, 11.204], [5.647, 18.174, 11.204], [0.335, 1.654, 11.2], [0.338, 8.258, 11.202], [0.334, 14.868, 11.203], [2.704, 1.656, 12.049], [2.72, 8.259, 12.047], [2.706, 14.872, 12.053], [3.274, 4.958, 12.049], [3.281, 11.563, 12.055], [3.269, 18.178, 12.048], [5.2, 4.96, 13.252], [5.2, 11.568, 13.269], [5.179, 18.172, 13.273], [3.706, 1.656, 13.358], [3.733, 8.261, 13.35], [3.718, 14.871, 13.352], [4.834, 2.85, 13.354], [4.854, 9.458, 13.373], [4.833, 16.071, 13.363], [4.828, 0.462, 13.375], [4.852, 7.063, 13.36], [4.841, 13.675, 13.36], [0.779, 1.654, 13.252], [0.814, 8.266, 13.268], [0.791, 14.871, 13.273], [2.277, 4.956, 13.362], [2.278, 11.569, 13.364], [2.256, 18.178, 13.348], [1.155, 6.152, 13.383], [1.152, 12.764, 13.369], [1.135, 19.376, 13.356], [1.146, 3.764, 13.367], [1.16, 10.369, 13.367], [1.139, 16.978, 13.368], [2.522, 1.661, 14.454], [2.567, 8.266, 14.458], [2.554, 14.865, 14.469], [3.464, 4.95, 14.455], [3.45, 11.58, 14.473], [3.417, 18.171, 14.463], [4.94, 22.143, 16.942], [8.031, 20.658, 17.047], [5.503, 18.618, 16.883], [4.061, 25.954, 16.996], [7.22, 24.373, 17.02], [3.56, 29.562, 17.01], [6.777, 27.767, 16.944], [8.986, 33.319, 16.932], [6.39, 31.292, 16.887], [8.572, 36.874, 16.975], [5.883, 34.861, 16.862], [6.694, 22.211, 19.69], [4.138, 20.123, 19.666], [7.272, 18.521, 19.697], [6.128, 25.805, 19.699], [3.506, 23.827, 19.609], [5.637, 29.313, 19.609], [8.865, 27.531, 19.743], [5.172, 32.838, 19.516], [8.338, 31.157, 19.672], [4.67, 36.371, 19.567], [7.798, 34.8, 19.701], [8.816, 21.777, 22.568], [6.097, 19.975, 22.568], [3.378, 18.173, 22.568], [8.272, 25.381, 22.568], [5.553, 23.579, 22.568], [7.729, 28.985, 22.568], [5.009, 27.183, 22.568], [7.185, 32.589, 22.568], [4.466, 30.787, 22.568], [6.641, 36.193, 22.568], [3.922, 34.391, 22.568], [4.828, 21.777, 25.428], [8.091, 19.975, 25.428], [5.372, 18.173, 25.428], [4.284, 25.381, 25.428], [7.547, 23.579, 25.428], [3.74, 28.985, 25.428], [7.004, 27.183, 25.428], [9.179, 32.589, 25.428], [6.46, 30.787, 25.428], [8.635, 36.193, 25.428], [5.916, 34.391, 25.428]]}, "run_times": ["search of a film's placings with PET-MAD (152 atoms): 62 s on 16 vCPUs (Intel Xeon).", "r²SCAN+rVV10 relaxation of a slab, 5 runs (44 to 152 atoms): 58 to 983 s each on 16 vCPUs (Intel Xeon).", "r²SCAN+rVV10 levels of a slab (152 atoms): 122 s on 16 vCPUs (AMD EPYC)."]}